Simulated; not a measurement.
{"formula": "Y2SnF8", "space_group": "C2/m", "property": "effective masses", "method": {"name": "r²SCAN without spin–orbit coupling or phonons, as the bare bands' conductivity masses, averaged over each edge's carriers at 300 K", "program": "The DFT code and BoltzTraP2 26.3.1", "known_error": "In our tests against HSE06 with spin–orbit coupling, r²SCAN's mean masses were 8% off for the electrons of 12 semiconductors and 13% off for the holes of nine, which were mostly too light."}, "notes": ["A carrier's mass is the harmonic mean over directions.", "The distance to the next band is the least at one k-point, among the states within 0.1 eV of the edge.", "Spin–orbit coupling on its heavy atoms can change the masses markedly.", "Values are capped at 50 mₑ. A heavier mass is only rough, and the interpolation's noise can make it far too light.", "Coordinates of k are in the reciprocal axes of the conventional cell.", "The remaining notes are on the crystal's structure and ground state.", "The gap of a halide in r²SCAN is typically 25 to 35% too narrow, by our tests."], "values": {"electron_mass_mₑ": 1.5, "electron_masses_by_direction_mₑ": {"along b": 1.3, "at 32° from the normal to the ab plane": 1.3, "at 14° from [10−1]": 1.9}, "electron_density_of_states_mass_mₑ": 1.4, "effective_density_of_conduction_states_at_300_K_per_cm3": 4.2e+19, "conduction_bottom_at": "zone-boundary point k = (1, 0, 0)", "distance_to_the_next_conduction_band_eV": 1.34, "hole_mass_mₑ": 2.7, "hole_masses_by_direction_mₑ": {"along b": 1.2, "along c": 3.4, "normal to the bc plane": "over 50"}, "hole_density_of_states_mass_mₑ": 5.2, "effective_density_of_valence_states_at_300_K_per_cm3": 2.9e+20, "valence_top_at": "zone-boundary point k = (0.5, 0.5, 0)", "distance_to_the_next_valence_band_eV": 2.56}, "structure": {"cell": {"a": 14.723, "b": 3.677, "c": 5.62, "beta": 109.8}, "sites": [["Y", "4i", 0.3193, 0, 0.3124], ["Sn", "2a", 0, 0, 0], ["F", "4i", 0.1026, 0, 0.4666], ["F", "4i", 0.1841, 0, 0.9604], ["F", "4i", 0.2867, 0, 0.6729], ["F", "4i", 0.4538, 0, 0.2114]], "relaxed_in": "r²SCAN", "starting_structure": "a calculated one from the Alexandria database"}, "ground_state": {"method": "r²SCAN", "program": "dft", "energy_above_hull_meV_per_atom": 59, "magnetic_order": "none"}, "notes_on_the_results": {"notes": ["Holes, whose edge lies at the zone-boundary point k = (0.5, 0.5, 0): 1.23 mₑ along b, 3.40 along c and 680 normal to the bc plane, with a harmonic mean of 2.70. Their density-of-states mass, with all bands and valleys, is 5.16 mₑ. At the edge's own wavevector, the next band lies 2.74 eV lower. Among the states within 0.1 eV of the edge, that vertical distance falls to about 2.56 eV."]}, "run_times": {"this_property": ["r²SCAN single point with band energies, 2 runs (11 atoms, 64 k-points): 7 s (bands at 1 k-point) and 13 s (bands at 112 k-points) on 4 vCPUs (AMD EPYC).", "r²SCAN single point with band energies, 4 runs (11 atoms, 64 k-points): from 11 s (bands at 284 k-points) to 18 s (bands at 320 k-points) on 16 vCPUs (AMD EPYC), summing to 51 s.", "BoltzTraP2, band interpolation and Boltzmann transport (11 atoms, 2 bands, 616 irreducible k-points): 7 s on 4 vCPUs (AMD EPYC).", "Together these used 15 vCPU-minutes."]}}